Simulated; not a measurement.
{"formula": "Zr3Mn8Al", "space_group": "P3m1", "property": "magnetic ground state among collinear orders", "method": {"name": "r²SCAN", "program": "dft", "known_error": "On metals of V to Ni other than oxides and halides in our tests, it told rightly whether a magnet has a net moment or is an antiferromagnet in 82 of 96, made strong magnets' net moments 14% too large on average, and gave moments to 13 of 22 that have no magnetic order. Its competing phases and elements may have used any of our builds. Put on one zero, their energies agreed within 0.13 meV per atom in nine of ten, but about one magnetic run in fifty ended in another state."}, "notes": ["The moments are spins alone, and a site's is that within a sphere whose radius is about 0.4 of its atom's shortest bond.", "A label such as Zr1 counts that element's sites, in the structure's order.", "Plain r²SCAN's moments in the antiferromagnetic metals that we tested were about right where the measured ones are large, but 1 to 2 μB too high where those are about 2 μB or less. Plain r²SCAN also gives moments, small or large, to many metals that have no magnetic order.", "r²SCAN's large moments on Mn made several metals' volumes over 5% too large in our tests."], "caution": "Some of these results are doubtful; see the notes after them.", "structure": {"cell": {"a": 5.165, "c": 8.228}, "sites": [["Zr", "1a", 0, 0, 0], ["Zr", "1a", 0, 0, 0.363], ["Zr", "1b", "1/3", "2/3", 0.5154], ["Mn", "1c", "2/3", "1/3", 0.4338], ["Mn", "1c", "2/3", "1/3", 0.9352], ["Mn", "3d", 0.4954, 0.5046, 0.1846], ["Mn", "3d", 0.8377, 0.1623, 0.6894], ["Al", "1b", "1/3", "2/3", 0.8782]], "relaxed_in": "r²SCAN", "starting_structure": "a calculated one from the Materials Project"}, "values": {"magnetic_order": "antiferromagnetic", "kind_of_order_is_decided_in_this_method": true, "net_moment_μB_per_formula_unit": 0.0, "site_moments_μB": {"Zr1": [0.32, -0.32], "Zr2": [0.22, -0.22], "Zr3": [0.3, -0.3], "Mn1": [3.24, -3.24], "Mn2": [3.22, -3.22], "Mn3": [3.17, -3.17, 3.1, -3.1], "Mn4": [3.24, -3.24, 3.09, -3.09], "Al": [0.03, -0.03]}, "list_of_orders": [{"order": "the ground state's order (spins opposed in 2/3 of the Mn3–Mn3 pairs at 2.50 Å, all of the Mn1–Mn3 pairs at 2.54 Å, all of the Mn2–Mn4 pairs at 2.57 Å and all of the Mn1–Mn4 pairs at 2.63 Å)", "energy_meV_per_magnetic_atom": -211}, {"order": "spins opposed in 2/3 of the Mn3–Mn3 pairs at 2.50 Å, all of the Mn1–Mn3 pairs at 2.54 Å, 2/3 of the Mn2–Mn4 pairs at 2.57 Å and 2/3 of the Mn1–Mn4 pairs at 2.63 Å", "energy_meV_per_magnetic_atom": -193}, {"order": "spins opposed in 2/3 of the Mn3–Mn3 pairs at 2.50 Å, all of the Mn1–Mn3 pairs at 2.54 Å, all of the Mn2–Mn4 pairs at 2.57 Å and none of the Mn1–Mn4 pairs at 2.63 Å", "energy_meV_per_magnetic_atom": -189}, {"order": "parallel spins on Mn1, Mn2, Mn3 and Mn4 with Zr1, Zr2 and Zr3 opposed", "energy_meV_per_magnetic_atom": 0}]}, "ground_state": {"method": "r²SCAN", "program": "dft", "energy_above_hull_meV_per_atom": 38}, "notes_on_the_results": {"notes": ["By their coarse meshes of k-points, the list's energies can be several meV off.", "Spins are opposed in 2/3 of the Mn3–Mn3 pairs at 2.51 Å and in 2/3 of the Mn4–Mn4 pairs at 2.52 Å.", "This is the lowest state found from 69 collinear starts. The list's distances and energies, per Mn, are from rougher runs with fewer k-points, on one structure close to the final one. With the two compared states relaxed and with the full k-points, this state lies 185 meV per Mn below the state whose large Mn spins are parallel. The list leaves out further states, from −149 up.", "By our own fit to the orders' energies, the couplings compete. So a non-collinear order, which this search leaves out, may be lower.", "In its magnetic order, a distortion strains the crystal by up to 1.3% and shifts atoms by up to 0.07 Å, which is averaged out in the structure that is given."]}}